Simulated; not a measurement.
{"formula": "Ag2NbVS4", "space_group": "P-6m2", "property": "magnetic ground state among collinear orders", "method": {"name": "r²SCAN", "program": "dft", "known_error": "On metals of V to Ni other than oxides and halides in our tests, it told rightly whether a magnet has a net moment or is an antiferromagnet in 82 of 96, made strong magnets' net moments 14% too large on average, and gave moments to 13 of 22 that have no magnetic order. Its competing phases and elements may have used any of our builds. Put on one zero, their energies agreed within 0.13 meV per atom in nine of ten, but about one magnetic run in fifty ended in another state."}, "notes": ["The moments are spins alone, and a site's is that within a sphere whose radius is about 0.4 of its atom's shortest bond.", "A label such as S2 counts that element's sites, in the structure's order.", "Plain r²SCAN's moments in the antiferromagnetic metals that we tested were about right where the measured ones are large, but 1 to 2 μB too high where those are about 2 μB or less. Plain r²SCAN also gives moments, small or large, to many metals that have no magnetic order."], "caution": "Some of these results are doubtful; see the notes after them.", "values": {"magnetic_order": "antiferromagnetic", "kind_of_order_is_decided_in_this_method": true, "net_moment_μB_per_formula_unit": 0.0, "site_moments_μB": {"V": [1.07, -1.07], "S2": [0.04, -0.04]}, "list_of_orders": [{"order": "spins opposed in 2/3 of the V–V pairs at 3.28 Å, 2/3 at 5.69 Å and half at 15.56 Å", "energy_meV_per_magnetic_atom": -49}, {"order": "spins opposed in 2/3 of the V–V pairs at 3.28 Å, 2/3 at 5.69 Å and all at 15.56 Å", "energy_meV_per_magnetic_atom": -49}, {"order": "the ground state's order (spins opposed in 2/3 of the V–V pairs at 3.28 Å, 2/3 at 5.69 Å and none at 15.56 Å)", "energy_meV_per_magnetic_atom": -49}, {"order": "spins opposed in 2/3 of the V–V pairs at 3.28 Å, 1/3 at 5.69 Å and none at 15.56 Å", "energy_meV_per_magnetic_atom": -42}, {"order": "no moments", "energy_meV_per_magnetic_atom": 0}]}, "structure": {"cell": {"a": 3.314, "c": 15.515}, "sites": [["Ag", "2g", 0, 0, 0.2546], ["Nb", "1c", "1/3", "2/3", 0], ["V", "1f", "2/3", "1/3", 0.5], ["S", "2g", 0, 0, 0.1004], ["S", "2g", 0, 0, 0.4083]], "relaxed_in": "r²SCAN", "starting_structure": "a calculated one from the Open Quantum Materials Database"}, "ground_state": {"method": "r²SCAN", "program": "dft", "energy_above_hull_meV_per_atom": 16}, "notes_on_the_results": {"notes": ["By their coarse meshes of k-points, the list's energies can be several meV off.", "Spins are opposed in 2/3 of the V–V pairs at 3.31 Å. The spins form alternating (100) layers, 2.9 Å apart.", "This is the lowest state found from eight collinear starts. The list's distances and energies, per V, are from rougher runs with fewer k-points, on the structure relaxed from parallel spins. With the two compared states relaxed and with the full k-points, this state lies 66 meV per V below the state without moments. The order that is lowest in the list ends 0.3 meV per V above this one.", "In its magnetic order, a distortion strains the crystal by up to 0.3% and shifts atoms by up to 0.05 Å, which is averaged out in the structure that is given.", "The ground state's bands, in r²SCAN, touch or overlap only slightly, and that functional can close a real gap."]}}